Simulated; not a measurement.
{"formula": "V6AuSn", "space_group": "Pm-3", "property": "Mössbauer parameters", "of": {"nucleus": "119Sn"}, "method": {"name": "r²SCAN", "program": "dft", "known_error": "In our tests its isomer shifts missed 27 measured ones by 0.12 mm/s on average, and its splittings were typically a quarter off, and too large for tin(II)."}, "notes": ["The parameters are for atoms at rest. Velocities are for the γ ray of 23.87 keV. The splitting has the sign of eQVzz, for the excited level's tabulated quadrupole moment Q of −132 mb (Stone, IAEA, INDC(NDS)-0833, 2021).", "The hyperfine field rests on the calculated magnetic order, leaves out its orbital and dipolar parts, and isn't given as a value. At Sb in Pd₂MnSb it was 15% too large (Phys. Rev. C 13, OSTI 7362589).", "The isomer shift is against CaSnO₃ or SnO₂, from the density at the nucleus by a straight line that is fitted to the measured shifts of 27 sites. How well it ranks similar crystals hasn't been tested.", "Spin–orbit coupling is left out, which can move the gradients at and beside Au and Sn. In our tests it moved some heavy elements' by next to nothing, and Bi's in Bi₂Se₃ by over half.", "The gradients are those of the magnetic state, whose order, uneven filling of the orbitals or slight distortion can give a site a gradient or an asymmetry that the structure's symmetry forbids.", "The remaining notes are on the crystal's structure and ground state.", "r²SCAN can give a metal moments that are too large, or that the real one lacks, and can choose the wrong order."], "caution": "The crystal's structure or ground state is in some doubt; see the notes after the results.", "structure": {"cell": {"a": 4.955}, "sites": [["V", "6f", 0.2459, 0, 0.5], ["Au", "1a", 0, 0, 0], ["Sn", "1b", 0.5, 0.5, 0.5]], "relaxed_in": "r²SCAN", "starting_structure": "a calculated one from the Open Quantum Materials Database"}, "values": {"sites": {"Sn": {"isomer_shift_mm_per_s": 1.49, "quadrupole_splitting_mm_per_s": -0.17, "Vzz_1e21_V_per_m2": 2.09, "asymmetry": 0, "Vzz_axis": "along ⟨111⟩", "contact_hyperfine_field_T": null}}}, "ground_state": {"method": "r²SCAN", "program": "dft", "energy_above_hull_meV_per_atom": 19, "magnetic_order": "antiferromagnetic"}, "notes_on_the_results": {"notes": ["At Sn the calculation gives a contact hyperfine field of zero.", "By Löwdin's projections, Sn's valence shell holds 1.36 s and 3.44 p electrons, of which the p orbital along the axis of Vzz holds 1.14 electrons, and the two across it 1.15 each on average. These counts move charge from anions to cations, so they compare only between sites with like neighbours, and to about 0.03 electron. In our tests an imbalance of under 0.2 electron followed the gradient poorly. In a few test crystals an s electron was worth about +3.6 mm/s of shift, and a p electron −0.4.", "The structure's symmetry would allow no gradient at Sn, but the magnetic order, or a distortion too slight to be shown, breaks that symmetry.", "The remaining notes are on the crystal's structure and ground state.", "In its magnetic order, a distortion strains the crystal by up to 1.4% and shifts atoms by up to 0.04 Å, which is averaged out in the structure that is given."]}, "run_times": {"this_property": ["r²SCAN single point with electric field gradients, 2 runs (8 atoms, spin-polarised): 1.8 min (1,458 k-points) and 3.6 min (3,456 k-points) on 16 vCPUs (AMD EPYC).", "r²SCAN single point (8 atoms, 686 k-points, spin-polarised): 65 s on 16 vCPUs (AMD EPYC).", "Together these used 1.7 vCPU-hours."]}}